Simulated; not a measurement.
{"formula": "ZnO", "space_group": "P6_3mc", "property": "a dopant's or impurity's charge states, levels and formation energy", "of": {"defect": "Ce on Zn's site"}, "series": ["Guests on Zn's site in ZnO (P6_3mc)", "Ce on Zn's site in different crystals"], "results": {"r²SCAN": {"method": {"name": "r²SCAN supercell at one k-point, searched from several starting structures in PBEsol, corrected for its size, and set against HSE06's band edges, with the energies of the states that are stable or nearly so from a larger supercell of 140 atoms", "program": "VASP 6.6.1 for the supercells and the alignment of the band edges, and our DFT code for the host's permittivities, gap in HSE06 and competing phases, with our own scripts for the search, the relaxations and the size correction", "known_error": "Levels of a 4f shell weren't checked against measurement. In r²SCAN, Eu's lay 1.1 and 2.9 eV nearer the valence band, in two crystals, than an empirical model of spectra puts them. Formation energies were checked only for 8 interstitial 3d metals in Si, and were 0.43 eV (16%) from measured ones on average, and mostly too low.", "formation_energies": "They are VASP's, all lowered by 0.07 eV, which is our DFT code's difference from it on single points at a charge of +2, each with its own elements. That is because VASP's PAW files here are lighter."}, "values": {"host_band_gap_in_HSE06_eV": 2.54, "stable_charges": [2, 1, 0], "further_charges_may_be_stable": true, "transition_levels": [{"charges": "+2/+1", "above_valence_band_eV": 1.66, "below_conduction_band_eV": 0.88}, {"charges": "+1/0", "above_valence_band_eV": null, "below_conduction_band_eV": null}], "formation_energy_with_fermi_level_at_valence_band_top_eV": {"+2": -2.71, "+1": -1.04, "0": null}, "formation_energy_with_fermi_level_in_mid_gap_eV": -0.16, "growth_for_these_energies": {"favours_the_defect": "most", "chemical_potentials_from_elements_at_0_K_eV": {"Ce": -4.61, "Zn": 0.0}, "in_equilibrium_with": ["elemental Zn", "solid CeO₂ from the Materials Project"]}, "unpaired_electrons": {"+2": 0, "+1": 1}}, "bader_charges": {"method": "Bader's partition of r²SCAN's density in our DFT code, on VASP's structures and spins, in units of e. They are usually much smaller than formal charges.", "by_the_cell's_charge": {"+2": {"guest": 2.3, "atom_that_it_replaces": 1.29, "nearest_neighbours": [{"element": "O", "count": 4, "mean_charge": -1.24, "in_the_perfect_crystal": -1.29}]}, "+1": {"guest": 2.08, "atom_that_it_replaces": 1.29, "nearest_neighbours": [{"element": "O", "count": 4, "mean_charge": -1.29, "in_the_perfect_crystal": -1.29}]}}}, "second_code": {"method": "Our DFT code repeated the stable states in r²SCAN as single points on VASP's structures and spins, with its own PAW files and its own energies of the elements. It then searched each for a lower electronic state, with the spin free and the atoms held. The structures, the band edges, any change in a larger supercell and any hydrogen-like estimate are taken from the first calculation, so those aren't checked.", "levels_above_valence_band": {"(+2/+1)": {"VASP_eV": 1.66, "dft_eV": 1.7, "difference_as_percent_of_the_gap": 1.6}}, "formation_energy_from_the_elements_in_mid_gap": {"VASP_eV": -4.7, "dft_eV": -4.77, "difference_as_percent": -1.4}, "search_by_charge": {"+2": "It found no state more than 0.05 eV lower.", "+1": "It found no state more than 0.05 eV lower."}}, "g0w0": {"method": "Our DFT code ran G₀W₀ from r²SCAN, without spin–orbit coupling, on the host's own cell, with a k-mesh of 5×5×3, and on the defect's closed shells, with the supercell's 72 sites and one k-point. A closed shell's quasiparticle gives the level with the atoms held, and our own code corrects that for the cell's size, taking its charge as a point. VASP's energy of the relaxation that follows is added where an electron leaves, and subtracted where one arrives. A level that takes several electrons at once is the mean of its steps. These levels weren't converged in the cell's size or checked against measurements, and a d or f level can depend strongly on the functional from which G₀W₀ starts.", "host's_gap_eV": 3.06, "levels": {"(+2/+1)": {"r²SCAN's_level_as_percent_of_HSE06's_gap": 65, "doubt": "Our DFT code warned of this quasiparticle, or it mixes several of r²SCAN's orbitals.", "G₀W₀'s_level_above_its_valence_band_eV": 1.79, "as_percent_of_its_gap": 59, "steps": [{"from_charge": 2, "to_charge": 1, "G₀W₀'s_level_with_the_atoms_held_eV": 2.25, "r²SCAN's_relaxation_energy_eV": 0.44, "change_in_a_larger_supercell_eV": -0.02}]}}}}, "HSE06": {"method": {"name": "HSE06 supercell at one k-point, with the atoms relaxed from where r²SCAN left them after a search in PBEsol, and corrected for its size, with r²SCAN's changes of energy in a larger supercell of 140 atoms", "program": "Our DFT code, after the semilocal runs in VASP 6.6.1, with our own scripts for the search, the relaxations and the size correction", "known_error": "Levels of a 4f shell weren't checked against measurement. In r²SCAN, Eu's lay 1.1 and 2.9 eV nearer the valence band, in two crystals, than an empirical model of spectra puts them."}, "values": {"host_band_gap_eV": 2.54, "stable_charges": [2, 1, 0], "further_charges_may_be_stable": true, "transition_levels": [{"charges": "+2/+1", "above_valence_band_eV": 1.41, "below_conduction_band_eV": 1.14}, {"charges": "+1/0", "above_valence_band_eV": null, "below_conduction_band_eV": null}], "capture_of_a_carrier": {"charge_before": 1, "captures": "hole", "zero_phonon_line_eV": 1.41, "relaxation_energy_eV": 0.98, "mean_phonon_energy_meV": 66, "huang_rhys_factor": 15.0, "classical_barrier_to_nonradiative_capture_eV": 0.05, "emission_peak_if_radiative_eV": null, "emission_width_at_300_K_eV": null}}}, "DD-RSH-CAM": {"method": {"name": "DD-RSH-CAM supercell at one k-point, with the atoms relaxed from where r²SCAN left them after a search in PBEsol, and corrected for its size, with r²SCAN's changes of energy in a larger supercell of 140 atoms", "program": "Our DFT code, after the semilocal runs in VASP 6.6.1, with our own scripts for the search, the relaxations and the size correction", "known_error": "Levels of a 4f shell weren't checked against measurement. In r²SCAN, Eu's lay 1.1 and 2.9 eV nearer the valence band, in two crystals, than an empirical model of spectra puts them."}, "values": {"host_band_gap_eV": 3.94, "stable_charges": [2, 1, 0], "further_charges_may_be_stable": true, "transition_levels": [{"charges": "+2/+1", "above_valence_band_eV": 2.5, "below_conduction_band_eV": 1.44}, {"charges": "+1/0", "above_valence_band_eV": null, "below_conduction_band_eV": null}], "capture_of_a_carrier": {"charge_before": 1, "captures": "hole", "zero_phonon_line_eV": 2.5, "relaxation_energy_eV": 1.15, "mean_phonon_energy_meV": 70, "huang_rhys_factor": 16.4, "classical_barrier_to_nonradiative_capture_eV": 0.4, "emission_peak_if_radiative_eV": 1.35, "emission_width_at_300_K_eV": 0.71}}}}, "formation_energy_from_the_elements_in_mid_gap": {"about": "The guest comes from its element at 0 K, and any atom that it replaces returns to its own, so no compound limits their chemical potentials. The Fermi level is in the middle of HSE06's gap, and each method has its own lowest charge there. The elements have r²SCAN's structures and magnetic orders in each method, but for weak moments and moves worth under 0.05 eV, and any change that r²SCAN found in a larger supercell is added in each. Unless it's noted otherwise, the r²SCAN and rev-vdW-DF2 values are VASP's, shifted by our DFT code's difference from it on single points in r²SCAN. The HSE06 value comes from the same code and supercells as its levels, with no dispersion forces. The rev-vdW-DF2 value comes from single points in VASP on r²SCAN's structures and spins, at each charge within 0.5 eV of the lowest in r²SCAN. HSE06's and rev-vdW-DF2's formation energies haven't been checked against measurements. HSE06's value rests on elemental Ce, and a hybrid is poorly suited to a metal with partly filled d bands.", "r²SCAN": {"program": "VASP, shifted towards our DFT code", "charge": 2, "energy_eV": -4.77}, "HSE06": {"program": "our DFT code", "charge": 2, "energy_eV": -5.05, "by_charge_with_fermi_level_at_valence_band_top_eV": {"+2": -7.6, "+1": -6.19}}, "rev-vdW-DF2": {"program": "VASP, shifted towards our DFT code", "charge": 2, "energy_eV": -4.48}, "agreement": {"on_the_sign": "they agree", "spread_eV": 0.57, "spread_as_percent_of_the_mean_size": 12}}, "explaining_quantities": {"about": "These are for the first supercell, and the charges that came out stable, except those whose energy is only an estimate. Each functional relaxes from the last one's structure, and stops once it's predicted to gain under 8 meV more (16 in r²SCAN, after its first step), so distances may be a few hundredths of an Å off its own minimum, or still the last one's. One k-point can split bonds that should be equal, by as much as 6% for a soft centre in a narrow gap, and so a splitting of that size doesn't show a real distortion. A guest's move off its site may be false too. Orbitals are Kohn–Sham ones at the supercell's one k-point, which misses the band edges, and count from that functional's own valence-band top with no correction for the cell's charge, so they aren't transition levels. The nearest atoms needn't all be bonded.", "host_band_edges_on_r²SCAN's_structure_with_the_mean_potentials_aligned": {"r²SCAN": {"valence_band_top_eV": 0.0, "conduction_band_bottom_eV": 1.23}, "HSE06": {"valence_band_top_eV": -0.91, "conduction_band_bottom_eV": 1.63}}, "host_static_permittivity_in_r²SCAN_principal_values": [8.8, 8.8, 9.7], "r²SCAN": {"moments_and_shares": "within VASP's atomic spheres", "nearest_atoms_of_the_replaced_atom_Å": {"O": [1.97, 1.97, 1.97, 1.98]}, "by_charge": {"+2": {"nearest_atoms_Å": {"O": [2.12, 2.12, 2.13, 2.18]}, "guest_off_its_site_Å": 0.15, "largest_move_of_a_host_atom_Å": 0.26, "the_cell's_moment_μB": 0, "highest_filled_orbital": {"eV": -0.18, "percent_on_the_guest": 0}, "lowest_empty_orbital": {"eV": 0.81, "percent_on_the_guest": 98}}, "+1": {"nearest_atoms_Å": {"O": [2.19, 2.19, 2.19, 2.24]}, "guest_off_its_site_Å": 0.09, "largest_move_of_a_host_atom_Å": 0.26, "the_cell's_moment_μB": 1, "moment_on_the_guest_μB": 0.77, "highest_filled_orbital": {"eV": 1.93, "percent_on_the_guest": 85}, "lowest_empty_orbital": {"eV": 2.1, "percent_on_the_guest": 3}}}}, "HSE06": {"moments_and_shares": "Hirshfeld's and Voronoi's, in our DFT code", "nearest_atoms_of_the_replaced_atom_Å": {"O": [1.97, 1.97, 1.97, 1.98]}, "by_charge": {"+2": {"nearest_atoms_Å": {"O": [2.09, 2.1, 2.1, 2.15]}, "guest_off_its_site_Å": 0.14, "largest_move_of_a_host_atom_Å": 0.25, "the_cell's_moment_μB": 0, "highest_filled_orbital": {"eV": -0.2, "percent_on_the_guest": 0}, "lowest_empty_orbital": {"eV": 2.75, "percent_on_the_guest": 91}}, "+1": {"nearest_atoms_Å": {"O": [2.2, 2.2, 2.2, 2.26]}, "guest_off_its_site_Å": 0.06, "largest_move_of_a_host_atom_Å": 0.25, "the_cell's_moment_μB": 1, "moment_on_the_guest_μB": 0.99, "highest_filled_orbital": {"eV": 1.79, "percent_on_the_guest": 95}, "lowest_empty_orbital": {"eV": 3.4, "percent_on_the_guest": 2}}}}, "DD-RSH-CAM": {"moments_and_shares": "Hirshfeld's and Voronoi's, in our DFT code", "nearest_atoms_of_the_replaced_atom_Å": {"O": [1.97, 1.97, 1.97, 1.98]}, "by_charge": {"+2": {"nearest_atoms_Å": {"O": [2.07, 2.07, 2.08, 2.11]}, "guest_off_its_site_Å": 0.1, "largest_move_of_a_host_atom_Å": 0.23, "the_cell's_moment_μB": 0, "highest_filled_orbital": {"eV": -0.22, "percent_on_the_guest": 0}, "lowest_empty_orbital": {"eV": 4.68, "percent_on_the_guest": 7}}, "+1": {"nearest_atoms_Å": {"O": [2.19, 2.19, 2.19, 2.25]}, "guest_off_its_site_Å": 0.04, "largest_move_of_a_host_atom_Å": 0.24, "the_cell's_moment_μB": 1, "moment_on_the_guest_μB": 1.0, "highest_filled_orbital": {"eV": 0.92, "percent_on_the_guest": 93}, "lowest_empty_orbital": {"eV": 4.82, "percent_on_the_guest": 1}}}}}, "structure": {"host": {"relaxed_in": "r²SCAN", "relaxed_by": "our DFT code", "cell": {"a": 3.235, "c": 5.212}, "sites": [["Zn", "2b", "1/3", "2/3", 0], ["O", "2b", "1/3", "2/3", 0.3796]], "starting_structure": "a measured one from the Crystallography Open Database"}, "defect_in_r²SCAN": {"supercell_vectors_Å": [[9.706, 0.0, 0.0], [4.853, 8.406, 0.0], [0.0, 0.0, 10.423]], "the_16_nearest_atoms_from_the_guest_by_charge_Å": {"+2": [["O", 0.01, 2.05, -0.53], ["O", -1.78, -1.03, -0.53], ["O", 1.79, -1.03, -0.53], ["O", 0.0, 0.0, 2.18], ["O", 0.0, 0.0, -2.83], ["Zn", 0.0, 1.98, -2.58], ["Zn", -1.71, -1.0, -2.58], ["Zn", 1.72, -1.0, -2.58], ["Zn", -3.33, 0.01, 0.19], ["Zn", -1.65, -2.9, 0.19], ["Zn", -1.67, 2.89, 0.2], ["Zn", 1.69, 2.88, 0.2], ["Zn", 1.67, -2.9, 0.2], ["Zn", 3.34, 0.02, 0.2], ["Zn", 0.0, 1.9, 2.86], ["Zn", -1.65, -0.96, 2.86]], "+1": [["O", 0.0, 2.1, -0.62], ["O", 1.81, -1.06, -0.62], ["O", -1.81, -1.06, -0.62], ["O", -0.01, -0.02, 2.24], ["O", -0.01, -0.02, -2.96], ["Zn", -0.01, 1.95, -2.62], ["Zn", 1.69, -1.0, -2.62], ["Zn", -1.71, -1.01, -2.63], ["Zn", 1.66, 2.86, 0.13], ["Zn", 3.31, 0.0, 0.13], ["Zn", -1.67, 2.86, 0.12], ["Zn", -3.32, -0.01, 0.11], ["Zn", 1.64, -2.89, 0.12], ["Zn", -1.65, -2.88, 0.13], ["Zn", -0.01, 1.9, 2.81], ["Zn", 1.64, -0.98, 2.81]]}}}, "notes": {"on all the methods": ["Charges from +2 to −2 were calculated, in a supercell of 72 atoms whose images lie 9.7 Å apart. There, at one mean-value k-point, away from Γ, VASP relaxed 27 defect structures with PBEsol, and then, with r²SCAN, the best at each charge that the defect held. A relaxation stops, often at its first step in the second functional, once it is predicted to gain under 4 meV more in the first or 8 meV in the second (16 after its first step), and that gain is counted. One that runs out of steps may have up to 50 meV left. The size correction (after Kumagai and Oba) uses a static permittivity of 8.8 to 9.7 by axis. Of the structures in PBEsol, 8 began from random distortions, at charges of +2 and +1. Where PBEsol left other forms near the best there, the lowest few were relaxed in r²SCAN too. That stage found no clearly lower state that is counted.", "Only the nearest neighbours are listed, so longer bonds may be left out.", "Every value leaves out spin–orbit coupling, which in r²SCAN narrows the host's gap by 0.02 eV (2%).", "The host was relaxed with its symmetry kept. On a coarser k-mesh that both codes took, VASP's gap with the supercell's PAW files differs from our DFT code's in HSE06 by −0.058 eV (−2.3%), and in DD-RSH-CAM by −0.083 eV (−2.1%). The conduction-band bottom is set by our DFT code's gap, so depths below it from VASP's cells would change by as much against VASP's own.", "DD-RSH-CAM's share of exact exchange comes from the electronic permittivity in r²SCAN, and wasn't made self-consistent. Fitted to the screening in the random-phase approximation on r²SCAN's bands, its inverse range is 1.40 Å⁻¹.", "The search can still miss a lower structure. In 91 settled defects of a random sample, twelve further random starting structures at each charge that they held lowered the least energy at some Fermi level by over 0.1 eV in 11, in r²SCAN's first supercell. The median of those falls was 0.4 eV (17% of the gap), and the largest 1.9 eV. Counting unstable charges too, 27 of 424 states fell by over 0.1 eV. This record's values include no such further random structures.", "To scale any error here, 0.1 eV is 3.9% of this crystal's gap in HSE06. The tests and other runs of ours that the methods' notes cite mostly used earlier builds of the programs."], "on r²SCAN": ["Aligned by the mean electrostatic potential, HSE06's valence-band top lies 0.92 eV below r²SCAN's, and its conduction-band bottom 0.40 eV above r²SCAN's, whose gap is 1.23 eV with the supercell's settings. Unless it is said below, a deep level stays put while those edges move, so its depth changes by that edge's shift.", "With r²SCAN, VASP also relaxed the states that are stable or nearly so in a larger supercell, of 140 atoms whose images lie 12.4 Å apart, and corrected them likewise. That changed their energies by −0.11 eV at +2 and −0.12 eV at +1. The results include those changes, while the structures and the relaxation that follows a capture are the first cell's. Any other charge takes the change of the nearest one that was repeated. Counting from the valence-band top, the first cell alone gave (+2/+1) at 1.68 eV; (+1/0) not settled. A still larger cell might move the formation energy by up to as much again, either way.", "The level (+1/0) isn't given: a further electron may well be held like the one before it, but this method can't show how deeply. It isn't known whether the defect can turn negative.", "At a charge of +2, it has 4 O at 2.12 to 2.18 Å, where Zn had 4 O at 1.97 Å. At a charge of +1, with one unpaired electron and 84% of the atoms' spin on one Ce, it has 4 O at 2.19 to 2.24 Å, where Zn had 4 O at 1.97 Å.", "Of that relaxation, 0.24 eV is the correction for the cell's size, mostly for the ions' polarisation beyond it. The motion and its forces are only those within the cell. By the forces that set off that motion, the phonons' mean energy is 63 meV, and so the Huang–Rhys factor is 7.8. That makes the band 0.41 eV wide at half its height in the cold, and 0.45 eV at 300 K. The two states' parabolas cross 0.70 eV up, which is the classical barrier to capture without light. Any error in HSE06's gap passes into these energies. Stiff modes rule the phonons' mean energy, so the Huang–Rhys factor is a lower bound. This isn't the light of a transition within Ce's own d or f shells, which wasn't calculated. In our tests of an earlier version of this method in GaN, emission peaks were 0.15 to 0.9 eV too low, or 4 to 26% of its gap.", "Where Ce has a partly filled d or f shell, its levels are less sure, since r²SCAN misplaces such a shell. Spin–orbit coupling is left out, though it is strong in the f shell of Ce.", "These further numbers aren't settled. By r²SCAN's own states, at +2, +1 and 0, (+1/0) lies 1.29 eV inside the conduction band. A carrier in a wide orbital is counted from its band edge there, and moves with it from r²SCAN to HSE06. The energy of so spread an electron depends on the cell. At its one k-point, the perfect crystal's lowest empty level lies 0.90 eV above the conduction-band bottom.", "These numbers aren't settled, and are only for information. With the Fermi level at the valence-band top, the formation energy came out at 1.47 eV or less at a charge of 0. A bound isn't a run's energy, but that of the next charge with a weakly bound carrier added.", "O₂ is taken as no richer than at 1000 K and 1 bar, and all else is at 0 K. With the Fermi level less than 1.35 eV above the valence-band top its energy is below zero, so it would form until it had pushed the Fermi level back.", "HSE06 often makes so wide a gap too narrow, by a few tenths of an eV or, in the widest, by over 2 eV, so levels may lie further from one edge or both than is given, and one just inside the true gap may be missed. The edges' error also passes into the formation energies of charged states, and of those with a shallow or localised carrier.", "The chemical potentials rest on energies at 0 K in r²SCAN, by our DFT code, of the elements, the host and any competing phases, each relaxed within its symmetry and searched for lower magnetic states in small cells. Those phases were picked from lists of known and predicted crystals by earlier calculations and learned potentials' estimates, so one may have been missed. Unmeasured cells that seem to be only the host with a little of the guest weren't counted."], "on HSE06": ["Our DFT code then relaxed the perfect cell and three of the defect's structures in HSE06, on the same lattice. The perfect cell's atoms moved by up to 0.01 Å, which gained 0.00 eV, and the defect's structures were given the same moves beforehand. The valence-band top and the gap of 2.54 eV are HSE06's by our DFT code for the crystal's own cell, whose atoms were relaxed likewise, but on a k-mesh and with its symmetry kept. That hardly changed the gap.", "At each structure's end our DFT code searched for a lower electronic state, with the net spin free. The atoms were held in that search, so it can miss a state that is lower only once they have moved. At a charge of 0 it found a state 0.64 eV lower, with a net moment of 2.0 μB, which isn't counted, since a carrier is in a band or a wide orbital there, which gains too much by exchange with itself in so small a cell.", "With r²SCAN, VASP also relaxed the states that are stable or nearly so in a larger supercell, of 140 atoms whose images lie 12.4 Å apart, and corrected them likewise. That changed their energies by −0.11 eV at +2 and −0.12 eV at +1. HSE06 wasn't run in that cell, and its energies at those charges are given the same changes. Any other charge takes the change of the nearest one that was repeated.", "As the Fermi level rises through the gap, the defect's charge goes from +2 to +1, then 0. (+2/+1) lies 1.41 eV above the valence-band top and 1.14 eV below the conduction-band bottom. (+1/0) isn't settled: at a charge of 0, a further electron may well be held like the one before it, but this method can't show by how much. It isn't known whether the defect can turn negative.", "At a charge of +2, it has 4 O at 2.09 to 2.15 Å, where Zn had 4 O at 1.97 Å. At a charge of +1, with one unpaired electron and 97% of the atoms' spin on one Ce, it has 4 O at 2.20 to 2.26 Å, where Zn had 4 O at 1.97 Å.", "The defect's own relaxation in HSE06 gained 0.06 eV at +2, 0.03 eV at +1 and 0.06 eV at 0.", "At a charge of +1 the defect can capture a hole from the valence-band top, which frees 1.41 eV. The atoms then move, by 1.8 amu^½ Å in mass-weighted distance, and give 0.98 eV to phonons, so the emission peaks at 0.42 eV. Of that relaxation, 0.28 eV is the correction for the cell's size, mostly for the ions' polarisation beyond it. The motion and its forces are only those within the cell. By the forces that set off that motion, the phonons' mean energy is 66 meV, and so the Huang–Rhys factor is 15. That makes the band 0.60 eV wide at half its height in the cold, and 0.65 eV at 300 K. The two states' parabolas cross 0.05 eV up, which is the classical barrier to capture without light. Any error in HSE06's gap passes into these energies. Stiff modes rule the phonons' mean energy, so the Huang–Rhys factor is a lower bound. This isn't the light of a transition within Ce's own d or f shells, which wasn't calculated. By these energies so much of what the capture frees goes to phonons that it would hardly give light, so its peak and width are only for information. This hybrid's light, as it's calculated here, wasn't checked against measurement.", "Where Ce has a partly filled d or f shell, its levels are less sure, since its starting structures and spins come from semilocal functionals, and a hybrid too can misplace such a shell. Spin–orbit coupling is left out, though it is strong in the f shell of Ce.", "These further numbers aren't settled. By HSE06's own states, at +2, +1 and 0, (+1/0) lies 1.30 eV inside the conduction band.", "HSE06 often makes so wide a gap too narrow, by a few tenths of an eV or, in the widest, by over 2 eV, so levels may lie further from one edge or both than is given, and one just inside the true gap may be missed."], "on DD-RSH-CAM": ["Our DFT code then relaxed the perfect cell and three of the defect's structures in DD-RSH-CAM, on the same lattice. The perfect cell's atoms moved by up to 0.01 Å, which gained 0.01 eV, and the defect's structures were given the same moves beforehand. The valence-band top and the gap of 3.94 eV are DD-RSH-CAM's by our DFT code for the crystal's own cell, whose atoms were relaxed likewise, but on a k-mesh and with its symmetry kept. That hardly changed the gap. DD-RSH-CAM's share of exact exchange falls from 100% at short range to 23% at long range, which is the inverse of the crystal's electronic permittivity, and is half way between at 0.3 Å.", "At each structure's end our DFT code searched for a lower electronic state, with the net spin free. The atoms were held in that search, so it can miss a state that is lower only once they have moved. At a charge of 0 it found a state 0.43 eV lower, with a net moment of 0.0 μB, which isn't counted, since a carrier is in a band or a wide orbital there, which gains too much by exchange with itself in so small a cell.", "With r²SCAN, VASP also relaxed the states that are stable or nearly so in a larger supercell, of 140 atoms whose images lie 12.4 Å apart, and corrected them likewise. That changed their energies by −0.11 eV at +2 and −0.12 eV at +1. DD-RSH-CAM wasn't run in that cell, and its energies at those charges are given the same changes. Any other charge takes the change of the nearest one that was repeated.", "As the Fermi level rises through the gap, the defect's charge goes from +2 to +1, then 0. (+2/+1) lies 2.50 eV above the valence-band top and 1.44 eV below the conduction-band bottom. (+1/0) isn't settled: at a charge of 0, a further electron may well be held like the one before it, but this method can't show by how much. It isn't known whether the defect can turn negative.", "That puts (+2/+1) 0.88 eV below HSE06's conduction-band bottom.", "At a charge of +2, it has 4 O at 2.07 to 2.11 Å, where Zn had 4 O at 1.97 Å. At a charge of +1, with one unpaired electron and 98% of the atoms' spin on one Ce, it has 4 O at 2.19 to 2.25 Å, where Zn had 4 O at 1.97 Å.", "The defect's own relaxation in DD-RSH-CAM gained 0.14 eV at +2, 0.04 eV at +1 and 0.31 eV at 0.", "At a charge of +1 the defect can capture a hole from the valence-band top, which frees 2.50 eV. The atoms then move, by 1.6 amu^½ Å in mass-weighted distance, and give 1.15 eV to phonons, so the emission peaks at 1.35 eV. Of that relaxation, 0.29 eV is the correction for the cell's size, mostly for the ions' polarisation beyond it. The motion and its forces are only those within the cell. By the forces that set off that motion, the phonons' mean energy is 70 meV, and so the Huang–Rhys factor is 16. That makes the band 0.67 eV wide at half its height in the cold, and 0.71 eV at 300 K. The two states' parabolas cross 0.40 eV up, which is the classical barrier to capture without light. Any error in DD-RSH-CAM's gap passes into these energies. Stiff modes rule the phonons' mean energy, so the Huang–Rhys factor is a lower bound. This isn't the light of a transition within Ce's own d or f shells, which wasn't calculated. This hybrid's light, as it's calculated here, wasn't checked against measurement.", "Where Ce has a partly filled d or f shell, its levels are less sure, since its starting structures and spins come from semilocal functionals, and a hybrid too can misplace such a shell. Spin–orbit coupling is left out, though it is strong in the f shell of Ce.", "These further numbers aren't settled. By DD-RSH-CAM's own states, at +2, +1 and 0, (+1/0) lies 1.35 eV inside the conduction band. The energy of so spread an electron depends on the cell. At its one k-point, the perfect crystal's lowest empty level lies 0.88 eV above the conduction-band bottom, and the electron gains up to 0.43 eV by exchange with itself.", "In our tests on oxides of Zn, Cd or main-group metals, DD-RSH-CAM's gap was usually wider than the measured one, in nine of them by 0.7 eV on average. So this gap may be too wide, and levels may lie nearer one edge or both than is given."]}, "run_times": ["HSE06 single point, with a search for lower states, in our DFT code, 2 runs (72 atoms): 217 to 378 s each on 8 vCPUs (AMD EPYC, Intel Xeon).", "HSE06 relaxation, with a search for lower states, in our DFT code, 4 runs (72 atoms): 137 to 6,453 s each on 8 vCPUs (AMD EPYC, Intel Xeon).", "HSE06 band edges of the host in our DFT code (4 atoms): 7 s on 16 vCPUs (AMD EPYC).", "HSE06 relaxation of the host's own cell in our DFT code (4 atoms): 24 s on 8 vCPUs (Intel Xeon).", "HSE06 band edges of the host in our DFT code (4 atoms): 31 s on 8 vCPUs (Intel Xeon).", "DD-RSH-CAM single point, with a search for lower states, in our DFT code, 2 runs (72 atoms): 311 to 1,149 s each on 8 vCPUs (AMD EPYC, Intel Xeon).", "DD-RSH-CAM relaxation, with a search for lower states, in our DFT code, 4 runs (72 atoms): 222 to 16,077 s each on 8 vCPUs (AMD EPYC, Intel Xeon).", "DD-RSH-CAM band edges of the host in our DFT code (4 atoms): 9 s on 16 vCPUs (AMD EPYC).", "DD-RSH-CAM relaxation of the host's own cell in our DFT code (4 atoms): 46 s on 8 vCPUs (Intel Xeon).", "DD-RSH-CAM band edges of the host in our DFT code (4 atoms): 44 s on 8 vCPUs (Intel Xeon).", "HSE06 single point of a reference in our DFT code, 2 runs (1 to 2 atoms): 25 to 28 s each on 8 vCPUs (AMD EPYC).", "r²SCAN single point, with a search for lower states, in our DFT code, 3 runs (72 atoms): 30 to 616 s each on 8 vCPUs (AMD EPYC, Intel Xeon).", "r²SCAN single point of a reference in our DFT code, 2 runs (1 to 2 atoms): 3 to 6 s each on 8 vCPUs (AMD EPYC).", "G₀W₀ of the host in our DFT code (4 atoms): 5 s on 32 vCPUs (AMD EPYC).", "G₀W₀ of a doped supercell in our DFT code (72 atoms): 170 s on 16 vCPUs (Intel Xeon)."]}